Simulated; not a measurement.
{"formula": "Ca2Cr3O8", "space_group": "P-1", "property": "band gap", "method": {"name": "HSE06, without phonons or spin–orbit coupling", "program": "dft", "known_error": "In our tests on 44 magnetic insulators of 3d metals, HSE06 missed the measured gap, mostly an edge of absorption, by 0.7 eV on average, and was usually too wide."}, "notes": ["HSE06 can hold up moments and open a false gap in a compound that is really a metal, as many with one d electron or a mixed valence are.", "Coordinates of k are in the reciprocal axes of the conventional cell.", "The remaining notes are on the crystal's structure and ground state.", "r²SCAN+U can choose the wrong magnetic order, or give one to a crystal that really has none.", "With a U, an order of the d orbitals can distort a crystal far more than it really does."], "caution": "The crystal's structure or ground state is in some doubt; see the notes after the results.", "values": {"band_gap_eV": 2.12, "gap_type": "direct", "valence_top_at": "zone-boundary point k = (0.5, 0, 0)", "conduction_bottom_at": "zone-boundary point k = (0.5, 0, 0)", "least_direct_gap_eV": 2.12, "sizes_of_the_largest_moments_within_atomic_spheres_μB": {"Cr": 1.72}}, "structure": {"cell": {"a": 4.985, "b": 5.915, "c": 6.242, "alpha": 61.92, "beta": 72.04, "gamma": 89.63}, "sites": [["Ca", "2i", 0.1707, 0.723, 0.5475], ["Cr", "1a", 0, 0, 0], ["Cr", "2i", 0.4896, 0.2631, 0.9958], ["O", "2i", 0.1051, 0.6841, 0.1921], ["O", "2i", 0.1124, 0.1176, 0.2048], ["O", "2i", 0.408, 0.0969, 0.8022], ["O", "2i", 0.4621, 0.5917, 0.7924]], "relaxed_in": "r²SCAN+U (U = 1 eV on Cr)", "starting_structure": "a calculated one from the Alexandria database"}, "ground_state": {"method": "r²SCAN+U", "program": "dft", "energy_above_hull_meV_per_atom": 63, "band_gap_eV": 0.55, "magnetic_order": "ferromagnetic"}, "notes_on_the_results": {"notes": ["Both edges belong to the majority spin.", "The remaining notes are on the crystal's structure and ground state.", "The crystal's relaxation began in space group C2/m with 13 atoms in the primitive cell, and didn't keep that symmetry.", "Learned potentials relaxed some other structures of this formula and put them higher, and DFT didn't calculate them, so one may still be lower."]}, "run_times": {"this_property": ["HSE06 single point with band energies (13 atoms, 60 k-points, bands at 8 k-points, spin-polarised): 82 s on 16 vCPUs (AMD EPYC)."]}}